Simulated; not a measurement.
{"formula": "W2C", "space_group": "P-31m", "property": "dilute substitutional solute", "of": {"solute": "Ru"}, "method": {"name": "r²SCAN supercell, relaxed in a fixed cell and corrected for its strain", "program": "dft", "known_error": "In pure non-magnetic metals, plain r²SCAN missed 22 measured heats of solution by 0.13 eV on average and up to 0.5, 32 changes of volume by 0.6 Å³ and up to 3.8, with transition metals' the worst, and 18 bindings with a vacancy by 0.07 eV and up to 0.2, and all three heats at saturation were 0.3 to 0.7 eV too high; no compound was checked."}, "notes": ["One atom of Ru took the place of one of W or C in a supercell of 72 atoms that repeats every 9.5 Å, and the atoms were relaxed in the fixed cell. Each of three unlike sites was calculated.", "An element's sites are numbered in the order in which the structure lists them.", "The values leave out spin–orbit coupling."], "caution": "Some of these results are doubtful; see the notes after them.", "values": {"replaces": "W", "heat_of_solution_from_its_element_eV": 0.56, "chemical_potential_of_the_replaced_atom_for_that_heat_from_its_element_eV": 0.0, "heat_of_solution_at_saturation_eV": 0.62, "change_of_volume_Å3_per_solute_atom": -0.8}, "structure": {"cell": {"a": 5.226, "c": 4.744}, "sites": [["W", "6k", 0.3321, 0, 0.2476], ["C", "1a", 0, 0, 0], ["C", "2d", "1/3", "2/3", 0.5]], "relaxed_in": "r²SCAN", "starting_structure": "a calculated one from the Open Quantum Materials Database"}, "ground_state": {"method": "r²SCAN", "program": "dft", "energy_above_hull_meV_per_atom": 127, "magnetic_order": "none"}, "notes_on_the_results": {"notes": ["Its heat of solution on W is 0.56 eV, counted from hcp Ru (space group P6_3/mmc). By these energies the host lies above a mixture of other phases, and so can't grow in equilibrium. The conditions that those would set stand in for its growth, with a chemical potential, counted from the element at 0 K, of 0.00 eV for W. The heat would be 3.90 eV on C1 and 5.11 eV on C2. At saturation the heat on W is 0.62 eV, with chemical potentials, counted from the elements at 0 K, of −0.07 eV for Ru and 0.00 eV for W, in equilibrium with elemental W and solid WRu₃ from the Materials Project. The higher the heat at saturation, the less dissolves. The host lies 127 meV per atom above its competing phases of other formulas, and is taken as level with them for the chemical potentials, which is a convention: setting them by the host and some of those phases could move a heat by many times that much.", "With the Ru on W, relaxing moves the nearest atoms: 3 C by 0.02 Å inwards. The Ru ends 0.10 Å off the site, and as nearest neighbours has 3 C at 2.04 to 2.11 Å. By the cell's stress and the host's bulk modulus, each atom of Ru would shrink the crystal by 0.8 Å³, or 7% of a mean atom's volume. The Ru has next to no moment.", "On C1 the Ru would change the volume by +12.8 Å³, ends 1.14 Å off the site, and has 3 W at 2.30 Å. On C2 it would change the volume by +15.4 Å³, ends 0.98 Å off the site, and has 5 W at 2.30 to 2.74 Å and 1 C at 2.42 Å.", "No site between the atoms was calculated. Each cell was relaxed again after the Ru had been pushed 0.3 Å off its place, so that no symmetry could hold it. That lowered the cell's energy by 2.58 eV for the lone Ru on C1 and 1.09 eV for the lone Ru on C2, and the results above are for those forms. A lower form may still have been missed. Zero-point motion and the entropy of vibrations are left out.", "The remaining notes are on the crystal's structure and ground state.", "Another structure of this formula, one from the Materials Project in space group Pbcn, lies 16 meV per atom below the crystal."]}, "run_times": {"this_property": ["Choice of a supercell: 2 s on 16 vCPUs (AMD EPYC).", "r²SCAN single point (9 atoms, 1,536 k-points): 30 s on 4 vCPUs (AMD EPYC).", "r²SCAN single point (9 atoms, 1,536 k-points): 3 s on one H100 GPU.", "r²SCAN single point, 11 runs: from 7 s (9 atoms, 1,536 k-points) to 7.9 min (72 atoms, 192 k-points) on 16 vCPUs (AMD EPYC), summing to 36 min.", "r²SCAN relaxation in a fixed cell, 11 runs (72 atoms, 3×3×3 k-mesh): from 36 s (5 steps) to 5.9 min (14 steps) on 16 vCPUs (AMD EPYC), summing to 28 min.", "Together these used 17 vCPU-hours and 3 s of an H100.", "Its runs, timed or not, include those on the perfect crystal, but not any shared ones behind its elements' energies and its competing phases."]}}